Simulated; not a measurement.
{"formula": "Mo2IrPt", "space_group": "Pmmm", "property": "Mössbauer parameters", "of": {"nucleus": "193Ir"}, "method": {"name": "r²SCAN", "program": "dft", "known_error": "These runs use's own PAW data, which differ from the ground state's."}, "notes": ["Spin–orbit coupling is left out, which can move the gradients at and beside Ir and Pt. In our tests it moved some heavy elements' by next to nothing, and Bi's in Bi₂Se₃ by over half."], "structure": {"cell": {"a": 2.73, "b": 4.005, "c": 5.473}, "sites": [["Mo", "2q", 0, 0, 0.239], ["Ir", "1f", 0.5, 0.5, 0], ["Pt", "1h", 0.5, 0.5, 0.5]], "relaxed_in": "r²SCAN", "starting_structure": "a calculated one from the Alexandria database"}, "values": {"sites": {"Ir": {"isomer_shift_mm_per_s": 0.95, "quadrupole_splitting_mm_per_s": 1.27, "Vzz_1e21_V_per_m2": 7.84, "asymmetry": 0.57, "Vzz_axis": "along c (towards a neighbouring Pt)"}}}, "ground_state": {"method": "r²SCAN", "program": "dft", "energy_above_hull_meV_per_atom": 29, "magnetic_order": "none"}, "notes_on_the_results": {"notes": ["The parameters are for atoms at rest. Velocities are for the γ ray of 73 keV. The splitting has the sign of eQVzz, for the ground level's tabulated quadrupole moment Q of +751 mb (Stone, IAEA, INDC(NDS)-0833, 2021).", "By Löwdin's projections in the DFT code, Ir's d orbitals hold 7.85 electrons, and dxy + dx²−y² − (dxz + dyz)/2 − dz² is −0.02, with z along the axis of Vzz. These counts move charge from anions to cations, so they compare only between sites with like neighbours, and to about 0.03 electron. A positive imbalance makes Vzz more positive, but uneven p orbitals, which aren't counted, often outweigh it.", "The isomer shift is against Ir metal, from the density at the nucleus by a straight line that is fitted to the measured shifts of 7 sites. So few sites make the known error itself unsure, and five of them are complex ions, which we calculated in salts of our own choice."]}, "run_times": {"this_property": ["r²SCAN single point with electric field gradients (4 atoms, 16,240 k-points): 2.1 min on 4 vCPUs (Intel Xeon).", "r²SCAN single point with electric field gradients on a coarser k-mesh as a check (4 atoms, 6,468 k-points): 61 s on 4 vCPUs (Intel Xeon).", "r²SCAN single point (4 atoms, 3,456 k-points): 45 s on 4 vCPUs (Intel Xeon).", "Together these used 16 vCPU-minutes."]}}